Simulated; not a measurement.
{"material": "amorphous As₁₆S₈₄", "nominal_atomic_percent": {"As": 16.0, "S": 84.0}, "how_its_cells_were_made": "A learned potential (a NEP) cooled 6 melts of about 100 atoms (starting temperature 1200 K) at 0.7 K/ps, under 0.3 GPa, and another, PET-MAD, annealed them. VASP, in r²SCAN+rVV10 without spin, then relaxed each glass's atoms and volume at 0 K. The melts were cooled under a load, which was chosen to bring six trial glasses near their measured densities. So fast a quench leaves more disorder than a real glass has, and the composition may really crystallise or unmix.", "cell": "Number 2 of 6. One cell's values scatter about the glass's.", "atoms_in_the_cell": {"As": 16, "S": 84}, "structure": {"method": "A learned potential's quench, last relaxed in r²SCAN+rVV10 by our DFT code.", "cubic_cell_side_angstrom": 13.92, "positions_angstrom": {"As": [[7.13, 1.42, 6.8], [1.61, 13.0, 1.46], [4.86, 3.04, 3.01], [13.36, 0.06, 10.56], [5.18, 12.3, 5.78], [6.04, 7.53, 4.13], [2.91, 0.48, 9.9], [10.27, 4.13, 1.98], [6.71, 9.07, 9.73], [13.21, 10.52, 0.77], [13.38, 10.28, 10.15], [12.94, 1.26, 0.74], [1.93, 3.25, 6.55], [10.21, 6.35, 12.61], [13.8, 6.0, 11.8], [4.83, 11.64, 11.19]], "S": [[5.85, 6.33, 2.18], [9.01, 5.09, 9.25], [3.45, 4.17, 1.64], [11.5, 2.95, 11.0], [0.22, 8.88, 13.41], [10.46, 4.08, 8.12], [7.47, 8.34, 12.92], [6.1, 7.73, 11.49], [1.22, 1.29, 1.25], [11.75, 6.54, 10.93], [0.19, 12.45, 3.24], [5.33, 13.6, 12.22], [1.48, 12.54, 4.76], [4.6, 8.99, 7.05], [6.16, 12.64, 3.77], [12.0, 3.57, 3.33], [6.05, 10.18, 6.31], [12.16, 12.24, 9.85], [0.59, 6.45, 3.7], [8.11, 1.76, 11.76], [1.22, 7.58, 10.81], [2.19, 4.99, 9.54], [10.3, 11.65, 6.24], [11.85, 1.61, 2.78], [1.02, 6.21, 5.76], [9.6, 8.34, 7.47], [7.0, 3.09, 0.48], [7.25, 4.74, 8.21], [11.25, 8.19, 6.15], [11.51, 6.9, 0.52], [6.61, 3.19, 12.43], [6.97, 11.14, 10.66], [10.07, 12.16, 2.45], [5.77, 1.66, 1.42], [8.64, 9.83, 4.25], [11.26, 3.4, 12.99], [8.42, 4.01, 3.37], [3.81, 2.07, 7.11], [1.78, 2.29, 4.47], [6.97, 13.08, 6.9], [0.28, 12.28, 13.69], [4.53, 9.16, 9.12], [12.3, 12.17, 6.27], [9.12, 3.48, 5.2], [11.98, 5.3, 7.52], [3.53, 1.37, 3.94], [3.5, 8.57, 13.59], [3.44, 0.42, 12.13], [7.55, 0.64, 10.19], [9.28, 8.36, 11.97], [11.48, 10.3, 13.19], [0.11, 8.4, 3.58], [5.07, 11.34, 0.89], [10.58, 12.13, 13.13], [9.09, 12.07, 0.65], [1.71, 7.93, 0.52], [4.16, 12.68, 9.21], [3.79, 6.05, 2.41], [1.56, 6.84, 8.92], [1.76, 11.07, 8.26], [1.95, 9.47, 3.38], [8.92, 1.43, 5.37], [0.1, 9.77, 8.03], [9.53, 11.5, 8.12], [11.25, 0.93, 10.85], [13.11, 3.36, 13.91], [10.17, 6.41, 2.0], [12.15, 1.32, 7.54], [8.64, 1.28, 8.53], [7.64, 6.6, 5.49], [10.28, 10.19, 3.11], [6.61, 6.46, 7.33], [13.9, 1.19, 8.61], [2.21, 10.48, 5.09], [1.54, 11.22, 10.35], [2.84, 5.3, 5.97], [11.34, 6.21, 5.75], [0.39, 4.31, 10.28], [10.26, 9.67, 8.84], [12.44, 0.24, 5.83], [7.37, 8.89, 2.88], [4.49, 12.43, 2.51], [4.78, 9.27, 1.1], [4.16, 2.27, 9.13]]}}, "density": {"method": "The volume that VASP's r²SCAN+rVV10 gave after the learned potential's quench.", "known_error": "It was about 4% under the measured density in 32 chalcogenide glasses and films.", "g_per_cm3": 2.4}, "thermal_conductivity": {"method": "Calculated by the harmonic theory of Allen and Feldman, in r²SCAN+rVV10 without spin, by our plane-wave PAW DFT code. That relaxed the cell's atoms again at its volume, to 0.003 eV/Å, and found its force constants by perturbation theory, at 300 eV and Γ. They were interpolated to 4×4×4 wavevectors, with the long-ranged forces of the Born charges. A mode's diffusivity sums its couplings to the others by the heat flux, and we gave that sum's delta function a Gaussian's standard deviation of 0.61 meV, which is four spacings of the lower half of the modes. The modes have Bose–Einstein statistics, and the structure is frozen at every temperature. Anharmonicity, the long free paths of sound waves, any electrons' heat and a film's interfaces are left out.", "known_error": "It usually reads low, and it failed its check on changes. For about 35 chalcogenide glasses and films at room temperature, it gave a median of about 0.75 of the measured value, and 0.6 to 1.15 for eight in ten. Most bulk selenides read about 0.7, as did Ge₂Sb₂Te₅, the best-measured film, while one laboratory's films and two Te-rich glasses mostly read high. It followed the changes among bulk Ge–Ga–Se glasses, but among like tellurides it did worse than assuming none. Other temperatures are unchecked, and many such glasses soften or crystallise below 600 K.", "at_300_k_w_per_m_k": 0.169, "along_x_y_and_z_at_300_k_w_per_m_k": [0.14, 0.201, 0.167], "by_temperature_w_per_m_k": {"100 K": 0.147, "150 K": 0.159, "200 K": 0.165, "250 K": 0.168, "300 K": 0.169, "400 K": 0.171, "500 K": 0.172, "600 K": 0.172}}, "dielectric_response": {"method": "Perturbation theory in r²SCAN+rVV10 by our DFT code, on one shifted k-point, with the ions' part from the harmonic modes at Γ. One soft mode can dominate that part in a cell.", "known_error": "These weren't checked against measurements, and defect levels in a quenched cell's gap can inflate them. In 99 chalcogenide cells the electronic constant was a median 6% above that of a method in VASP, and the static one 9%.", "electronic_dielectric_constant": 5.24, "static_dielectric_constant": 6.1, "mean_born_charges_e": {"As": 1.66, "S": -0.32}}, "run_times": ["r²SCAN+rVV10 relaxation, perturbation theory with a field and Allen–Feldman sums in our DFT code (100 atoms): 575 s on 16 vCPUs (AMD EPYC)."]}